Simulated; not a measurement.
{"formula": "CsAgF2", "space_group": "Cmcm", "property": "electric field gradients and quadrupole couplings", "method": {"name": "r²SCAN", "program": "dft", "known_error": "In our tests on 74 crystals, 83 quadrupole couplings of various elements lay typically 10% from the measured ones, and within 25% four times in five, though small ones can be far off."}, "notes": ["The gradients are for atoms at rest. Vzz is the tensor's principal value of largest size. A coupling is the size of eQVzz/h, for the isotope's tabulated quadrupole moment Q (Stone, IAEA, INDC(NDS)-0833, 2021). A site's number counts its element's sites in the structure's order.", "The remaining notes are on the crystal's structure and ground state.", "r²SCAN puts Cu's and Ag's filled d levels too high, so such a compound's gap is typically 1 to 2 eV too narrow, and can close."], "structure": {"cell": {"a": 3.774, "b": 17.531, "c": 4.856}, "sites": [["Cs", "4c", 0, 0.0815, 0.25], ["Ag", "4c", 0, 0.3009, 0.25], ["F", "4c", 0, 0.4307, 0.25], ["F", "4c", 0, 0.7152, 0.25]], "relaxed_in": "r²SCAN", "starting_structure": "a calculated one from the Open Quantum Materials Database"}, "values": {"sites": {"Cs": {"Vzz_1e21_V_per_m2": 3.02, "asymmetry": 0.25, "Vzz_axis": "along b", "isotope": "133Cs", "quadrupole_coupling_size_MHz": 0.251, "highest_NQR_line_MHz": 0.053}, "Ag": {"Vzz_1e21_V_per_m2": 5.93, "asymmetry": 0.69}, "F1": {"Vzz_1e21_V_per_m2": 5.52, "asymmetry": 0.07}, "F2": {"Vzz_1e21_V_per_m2": 2.33, "asymmetry": 0.64}}}, "ground_state": {"method": "r²SCAN", "program": "dft", "energy_above_hull_meV_per_atom": 45, "magnetic_order": "none"}, "run_times": {"this_property": ["r²SCAN single point with electric field gradients (8 atoms, 280 k-points): 13 s on 4 vCPUs (Intel Xeon)."]}}